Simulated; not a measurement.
{"formula": "SbOF", "space_group": "Pnma", "property": "point defect", "of": {"defect": "O vacancy"}, "method": {"name": "DD-RSH-CAM supercell at one k-point, with the atoms held where r²SCAN+rVV10 left them after a search in PBEsol, and corrected for its size", "program": "VASP 6.6.1, with our DFT code for the band gap and the permittivities, and pydefect 0.10.1 for the correction", "known_error": "Seven anion vacancies' levels were 0.2 eV from measured ones on average."}, "notes": ["Charges from +2 to −4 were calculated, in a supercell of 48 atoms whose images lie 9.8 Å apart. There, at one mean-value k-point, away from Γ, VASP relaxed 20 defect structures with PBEsol, and then, with r²SCAN+rVV10, the best at each charge that the defect held. A relaxation stops, often at its first step in the second functional, once it is predicted to gain under 4 meV more in the first or 8 meV in the second, and that gain is counted. One that runs out of steps may have up to 50 meV left. The size correction (after Kumagai and Oba) uses a static permittivity of 7 to 44 by axis.", "VASP then ran DD-RSH-CAM on seven of the defect's structures and on the perfect cell, with the atoms held. Those are the states that were stable in r²SCAN or might become so, and the hybrid hasn't tested any other charge. The valence-band top is the perfect cell's highest level, moved by r²SCAN's step from its k-point to the true top, and the gap of 5.2 eV is DD-RSH-CAM's by our DFT code. These values leave out spin–orbit coupling, which narrows the ground state's gap by 0.03 eV. DD-RSH-CAM's share of exact exchange falls from 100% at short range to 26% at long range, which is the inverse of the crystal's electronic permittivity, and is half way between at 0.4 Å.", "Only the nearest neighbours are listed, so longer bonds may be left out.", "In our tests on nine oxides of Zn, Cd or main-group metals, DD-RSH-CAM's gap was always wider than the measured one, by 0.7 eV on average. So this gap may be too wide, and levels may lie nearer one edge or both than is given.", "The remaining notes are on the crystal's structure and ground state.", "The gap in r²SCAN+rVV10 is typically 20 to 30% too narrow, by our tests."], "caution": "Some of these results are doubtful; see the notes after them.", "structure": {"cell": {"a": 8.861, "b": 4.074, "c": 5.36}, "sites": [["Sb", "4c", 0.0718, 0.25, 0.2188], ["O", "4c", 0.4426, 0.25, 0.5891], ["F", "4c", 0.2666, 0.25, 0.0428]], "relaxed_in": "r²SCAN+rVV10", "starting_structure": "a measured one from the Crystallography Open Database"}, "values": {"host_band_gap_eV": 5.23, "stable_charges": [2, 0], "further_charges_may_be_stable": true, "transition_levels": [{"charges": "+2/0", "above_valence_band_eV": 3.13, "below_conduction_band_eV": 2.1}]}, "ground_state": {"method": "r²SCAN+rVV10", "program": "our DFT code", "energy_above_hull_meV_per_atom": 0, "magnetic_order": "none"}, "notes_on_the_results": {"notes": ["The study in r²SCAN has these doubts. A charge more negative than −2 would be unusual for this defect, and isn't counted. Whether a charge more negative than 0 is stable isn't known, since that turns on an energy that this method can't give. The hybrid ran only on its structures, so a level beside a charge of −4 isn't settled here either.", "As the Fermi level rises through the gap, the defect's charge seems to go from +2 to 0, then −4. (+2/0) lies 3.13 eV above the valence-band top and 2.10 eV below the conduction-band bottom. It takes more than one electron at once (negative U), and there the charge +1 lies 0.84 eV higher. (0/−4) isn't settled, and came out 3.81 eV above the valence-band top and 1.42 eV below the conduction-band bottom. It takes more than one electron at once (negative U), and there the charge −1 lies 0.89 eV higher, −2 lies 0.62 eV higher and −3 lies 0.21 eV higher.", "Counting from the valence-band top, the study from r²SCAN+rVV10's energies, in HSE06's gap of 4.2 eV, has (+2/0) at 2.31 eV; (0/−4) at 3.04 eV. That puts (+2/0) 1.88 eV and (0/−4) 1.15 eV below HSE06's conduction-band bottom. Not all of that study's levels are settled.", "At a charge of +2, its 3 nearest Sb (at first 2.01 to 2.16 Å away) move about 0.2 Å outwards. At a charge of 0, its 3 nearest Sb (at first 2.01 to 2.16 Å away) move by up to 0.1 Å outwards and 0.2 Å inwards. At a charge of −4, one O atom nearby moves 1.8 Å, and then has 2 Sb at 1.99 to 2.21 Å.", "At a charge of −4, DD-RSH-CAM leaves a force of 2.0 eV/Å, net of any in the perfect cell, on an atom, so that state might gain up to some tenths of an eV by relaxing.", "At a charge of −2 at least one starting structure didn't settle, or rearranged the whole cell, and is left out. At a charge of −4 the defect has more electrons than its kind usually holds. The extra electrons may be trapped on the host's atoms beside it, and no run shows whether they would be lower if trapped far away."]}, "run_times": {"this_property": ["Our DFT code, r²SCAN DFPT permittivity and Born charges with their ground state (12 atoms, 48 k-points, further k-points of its own for the field's response): 11 s on 16 vCPUs (AMD EPYC).", "Our DFT code, RPA@r²SCAN dielectric matrix at one q-point with its ground state (12 atoms, 4 k-points, 807 empty bands, 150 eV screening cutoff): 17 s on 16 vCPUs (AMD EPYC).", "Our DFT code, DD-RSH-CAM single point (12 atoms, 32 k-points): 39 s on 16 vCPUs (AMD EPYC).", "Our DFT code, DD-RSH-CAM's screened stand-in single point with band energies (12 atoms, 32 k-points, bands at 3 k-points): 56 s on 16 vCPUs (AMD EPYC).", "Our DFT code, r²SCAN single point, 2 runs (12 atoms): 7 s (48 k-points) and 9 s (180 k-points) on 4 vCPUs (AMD EPYC).", "Our DFT code, r²SCAN single point with band energies, 4 runs (12 atoms): from 9 s (48 k-points, bands at 6 k-points) to 19 s (48 k-points, bands at 84 k-points) on 4 vCPUs (AMD EPYC), summing to 52 s.", "Our DFT code, HSE06 single point with band energies (12 atoms, 32 k-points, bands at 3 k-points): 36 s on 16 vCPUs (AMD EPYC).", "Our DFT code, r²SCAN DFPT Γ-point phonons, permittivity and Born charges with their ground state (12 atoms, 48 k-points, further k-points of its own for the field's response): 24 s on 16 vCPUs (AMD EPYC).", "pydefect, finite-size charge corrections, 28 runs: 2 to 3 s each on 4 vCPUs, summing to 58 s.", "Its runs, timed or not, include those on the perfect crystal, and the semilocal search for the defect's structures."]}}